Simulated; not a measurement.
{"formula": "YScPt2Ga2", "space_group": "P-3m1", "property": "orbital make-up of the electronic states", "method": {"name": "r²SCAN, with Löwdin's projections of the states", "program": "our DFT code", "known_error": "In our tests on 61 crystals, our DFT code and VASP agreed within 0.05 eV on a centre and 1 point on a share nine times in ten, but another choice of orbitals often changes a share by 10 to 60% of itself, and typically moves a centre by 0.1 eV, or by 0.3 for an early metal's d and 0.7 for a metal's p."}, "notes": ["Our DFT code projects the states on free atoms' orbitals, made orthogonal by Löwdin's method, and our own script averages over energy, so counts and shares are approximate.", "A shell's centre is the mean energy of the middle 80% of its filled states, over all its element's atoms, and its marks are the means around their 10% and 90% points. Its count includes its share of the bonds, so a formally empty shell has one too.", "Energies are from the Fermi level, and states are counted down to −12 eV, or −17 for Y 4d, Sc 3d, Ga 4s and Ga 4p. A shell may have gaps between its marks, so its centre is a mean and needn't be a level. Weight in a distant band can pull a mark far out, and the centre too.", "Densities of states are of both spins, and are converged to about 5%, except beside narrow peaks and in dips. Those at the Fermi level are averaged over about 0.1 eV, so beside a steep edge they take in its tail.", "The rest of the states lies in shells that aren't named, such as most elements' outer s, or in no orbital, as between the atoms. Most metals' empty p shells aren't projected on, so their neighbours' counts and shares take in part of that weight.", "The d shells of Y and Sc are wide enough to take in part of the neighbours' states, so their weight in the filled states and at the Fermi level can be too high.", "These states are calculated without spin–orbit coupling, which would split Pt 5d."], "structure": {"cell": {"a": 4.396, "c": 6.639}, "sites": [["Y", "1a", 0, 0, 0], ["Sc", "1b", 0, 0, 0.5], ["Pt", "2d", "1/3", "2/3", 0.2801], ["Ga", "2d", "1/3", "2/3", 0.7156]], "relaxed_in": "r²SCAN", "starting_structure": "a calculated one from the Alexandria database"}, "values": {"filled_shells": {"Y 4d": {"electrons_per_atom": 1.9, "centre_eV": -2.68, "lower_mark_eV": -6.4, "upper_mark_eV": -0.4}, "Sc 3d": {"electrons_per_atom": 1.8, "centre_eV": -2.46, "lower_mark_eV": -6.2, "upper_mark_eV": -0.3}, "Pt 5d": {"electrons_per_atom": 8.9, "centre_eV": -3.59, "lower_mark_eV": -4.9, "upper_mark_eV": -2.3}, "Ga 4s": {"electrons_per_atom": 1.2, "centre_eV": -6.83, "lower_mark_eV": -8.7, "upper_mark_eV": -2.0}, "Ga 4p": {"electrons_per_atom": 2.4, "centre_eV": -2.91, "lower_mark_eV": -5.7, "upper_mark_eV": -0.4}}, "states_at_the_fermi_level_per_eV_per_atom": 0.45, "mean_states_per_eV_per_atom_in_ranges_from_the_fermi_level": {"−1.5 to 0 eV": 0.51, "−0.3 to 0 eV": 0.49, "0 to 0.3 eV": 0.44, "0 to 1.5 eV": 0.49}, "shares_at_the_fermi_level_percent": {"Ga 4p": 35, "Sc 3d": 21, "Y 4d": 18, "Pt 5d": 16, "Ga 4s": 2, "the rest": 8}, "states_at_the_fermi_level_per_eV_per_atom_of_its_element": {"Y 4d": 0.48, "Sc 3d": 0.56, "Pt 5d": 0.22, "Ga 4s": 0.024, "Ga 4p": 0.48}}, "ground_state": {"method": "r²SCAN", "program": "our DFT code", "energy_above_hull_meV_per_atom": 13, "magnetic_order": "none"}, "notes_on_the_results": {"notes": ["Within 1.5 eV of the Fermi level the density of states, per eV and atom and averaged over about 0.1 eV, is highest (0.82) at +1.25 eV. Within 1.5 eV of the Fermi level it is lowest (0.25) at the lower end of that range."]}, "run_times": {"this_property": ["Our DFT code, r²SCAN single point with density of states (6 atoms, 486 k-points, 2,890-point k-mesh for the density of states): 11 s on 16 vCPUs (AMD EPYC)."]}}